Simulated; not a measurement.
{"formula": "C8H4KNO2", "space_group": "P2_1/c", "property": "one free layer's structure and bands, and the energy to peel it off the crystal", "method": {"name": "r²SCAN+rVV10, with HSE06 for the gap that is marked so", "program": "dft", "known_error": "In our tests its exfoliation energies lay within the wide scatter of measurements for three crystals and 35% under the one measurement for a fourth, the gaps of 11 monolayers were on average a fifth narrower than tunnelling spectra give on a substrate (which itself narrows them), and the ionisation energies of three dichalcogenides were within 0.15 eV of the usual values on a substrate, so that with the narrow gaps their affinities came out 0.4 to 0.6 eV too large, while wide-gap BN's ionisation energy was 1.5 eV too small. Those tests were all without HSE06."}, "notes": ["Here k is in the reciprocal vectors of the layer's cell.", "The layer's values leave out spin–orbit coupling.", "The shortest contact between the crystal's layers is H–H.", "The layer was relaxed with about 14 Å of vacuum between its images, keeping its symmetry, and wasn't tested for distortions or unstable vibrations. Its cell is converged to about 0.3% by its stress, with any steps made between relaxations in fixed cells.", "The space group and the ground state are the bulk crystal's, as are the sizes of the errors in the later notes, though their warnings about the method hold for the layer too.", "The remaining notes are on the crystal's structure and ground state.", "The gap in r²SCAN+rVV10 is typically 20 to 30% too narrow, by our tests."], "caution": "Some of these results are doubtful; see the notes after them.", "values": {"exfoliation_energy_meV_per_Å2": 11.5, "exfoliation_energy_meV_per_atom": 10, "layer_band_gap_eV": 3.06, "layer_gap_is_direct": null, "layer_least_direct_gap_eV": 3.07, "layer_least_direct_gap_at": "Γ", "layer_band_gap_hse06_eV": 3.88, "layer_ionisation_energy_eV": 5.32, "layer_electron_affinity_eV": 2.25, "layer_magnetic_order": "none", "layer_thickness_between_outermost_nuclei_Å": 13.67, "layer_strain_when_freed_percent": {"least": -1.2, "greatest": 0.0}, "layer_spacing_in_the_crystal_Å": 13.45, "shortest_contact_between_layers_Å": 2.29}, "structure": {"free_layer": {"layer_group_in_its_standard_setting": "p-1", "cell": {"a": 3.709, "b": 7.276, "gamma": 103.76}, "columns": ["element", "x", "y", "height_Å"], "atoms": [["K", 0.0038, 0.7566, -0.79], ["K", 0.9962, 0.2434, 0.79], ["C", 0.8651, 0.3222, -5.847], ["C", 0.8078, 0.4979, -5.48], ["C", 0.7931, 0.1703, -4.952], ["C", 0.6706, 0.528, -4.217], ["C", 0.6605, 0.2016, -3.704], ["C", 0.5971, 0.3757, -3.352], ["C", 0.5553, 0.0765, -2.51], ["C", 0.4387, 0.3508, -1.969], ["C", 0.5613, 0.6492, 1.969], ["C", 0.4447, 0.9235, 2.51], ["C", 0.4029, 0.6243, 3.352], ["C", 0.3395, 0.7984, 3.704], ["C", 0.3294, 0.4721, 4.217], ["C", 0.2069, 0.8297, 4.952], ["C", 0.1922, 0.5021, 5.48], ["C", 0.1349, 0.6778, 5.847], ["O", 0.5803, 0.9104, -2.443], ["O", 0.3297, 0.4735, -1.338], ["O", 0.6703, 0.5265, 1.338], ["O", 0.4197, 0.0896, 2.443], ["N", 0.4262, 0.1723, -1.51], ["N", 0.5738, 0.8277, 1.51], ["H", 0.9732, 0.3045, -6.833], ["H", 0.8711, 0.6134, -6.193], ["H", 0.8425, 0.0339, -5.22], ["H", 0.6225, 0.6639, -3.927], ["H", 0.3775, 0.3361, 3.927], ["H", 0.1575, 0.9661, 5.22], ["H", 0.1289, 0.3866, 6.193], ["H", 0.0268, 0.6955, 6.833]], "relaxed_in": "r²SCAN+rVV10"}, "bulk_crystal": {"cell": {"a": 3.732, "b": 26.897, "c": 7.407, "beta": 106.25}, "sites": [["K", "4e", 0.2475, 0.03, 0.2421], ["C", "4e", 0.0819, 0.0723, 0.6488], ["C", "4e", 0.1265, 0.1555, 0.4707], ["C", "4e", 0.2139, 0.1235, 0.6224], ["C", "4e", 0.2923, 0.2026, 0.4987], ["C", "4e", 0.3759, 0.6831, 0.6771], ["C", "4e", 0.4582, 0.1368, 0.7942], ["C", "4e", 0.4786, 0.0927, 0.9203], ["C", "4e", 0.465, 0.7162, 0.8287], ["O", "4e", 0.1516, 0.5487, 0.9725], ["O", "4e", 0.3297, 0.5906, 0.4141], ["N", "4e", 0.2514, 0.0555, 0.8266], ["H", "4e", 0.0635, 0.6447, 0.1632], ["H", "4e", 0.2334, 0.2293, 0.3846], ["H", "4e", 0.1826, 0.6932, 0.5432], ["H", "4e", 0.3429, 0.753, 0.8127]], "relaxed_in": "r²SCAN+rVV10", "starting_structure": "a measured one from the Crystallography Open Database"}}, "ground_state": {"method": "r²SCAN+rVV10", "program": "dft", "energy_above_hull_meV_per_atom": 187, "magnetic_order": "none"}, "notes_on_the_results": {"notes": ["The layer's gap comes out indirect, with its valence top at k = (0, 0.5) and its conduction bottom at Γ, but by under 0.1 eV, too little for the method to settle.", "In HSE06, by the DFT code, at the same positions and without spin–orbit coupling, the layer's gap is 3.88 eV, direct or nearly so. The crystal's gap in HSE06 is 3.81 eV."]}, "run_times": {"this_property": ["r²SCAN+rVV10 single point, 5 runs (24 k-points): from 9 s (32 atoms, cell with vacuum) to 26 s (64 atoms) on 16 vCPUs (AMD EPYC), summing to 83 s.", "r²SCAN+rVV10 relaxation in a fixed cell, 5 runs (32 atoms, 24 k-points, cell with vacuum): from 11 s (5 steps) to 26 s (8 steps) on 16 vCPUs (AMD EPYC), summing to 1.7 min.", "r²SCAN+rVV10 single point with band energies, 2 runs (32 atoms, 24 k-points, cell with vacuum): 16 s (bands at 43 k-points) and 21 s (bands at 71 k-points) on 16 vCPUs (AMD EPYC).", "HSE06 single point with band energies (32 atoms, 15 k-points, bands at 1 k-point, cell with vacuum): 19 s on 32 vCPUs (AMD EPYC).", "HSE06 single point (64 atoms, 12 k-points): 28 s on 32 vCPUs (AMD EPYC).", "Together these used 85 vCPU-minutes."]}}